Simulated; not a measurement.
{"step": "cyclo[CCHCHCHCH]* → CHCHCHCHC*", "face": "Ir(211)", "about": "Part of a network of reactions for the thermal atomic layer deposition of Ir on itself. The slab was cut from the crystal at rev-vdW-DF2's lattice (a = 3.859 Å), and is 8.5 Å thick, with its lowest 50% of atoms held. It has (111) terraces three atoms wide, between (100) steps. In rev-vdW-DF2's tests of this slab with Cl, CO and an adatom, a finer k-mesh than the energies' moved an energy of adsorption by up to 0.008 eV (0.4%), a wider cell (where the site was the same) by 0.009 eV (0.5%), and more held layers by 0.02 eV (1.2%), where the percentages are of those energies' mean size.", "method": "Plane-wave PAW DFT in our DFT code. rev-vdW-DF2 made the structures and vibrations, from starts that learned potentials proposed, and r²SCAN+rVV10, optB88-vdW and RPBE are single points on those structures. optB88-vdW is close kin to rev-vdW-DF2, so their agreement shows little, and RPBE has no dispersion, so it binds large fragments too weakly. A star marks what is adsorbed. Each fragment is alone in its cell on a clean face, where a film that grows is crowded and rough. Energies are electronic, with no zero-point energy unless they say so. The slab is Ir72, with its lowest 36 atoms held, in a cell of 1.09 nm² by 25 Å, with a dipole correction. Its k-mesh is 2×2 shifted for structures and 3×3 shifted for energies, which are extrapolated from a Gaussian smearing of 0.2 eV. Each energy had a search for lower electronic states. rev-vdW-DF2's also tested for a magnet, and the other methods have spin only where it found one. Wavenumbers are with the slab held still, so by the reduced mass the stretch of a bond to one of its atoms is too low, by up to about half where that atom is much the lighter. Reactants and products are each at their lowest found, and apart, from runs that aren't among those timed here. Atoms count as bonded within 1.22 times the sum of their covalent radii plus 0.1 Å, and hollows of different stacking aren't told apart.", "search": "The learned potential PET-MAD began 18 scans and 40 guesses with the bonds half made, and refined the lowest, which it also tried at 24 other places. Another learned potential climbed from 32 copies of the lowest tops. DFT tried 2 of the lowest paths, and a lower one may exist. Moves between sites and conformers are taken to be faster than the step. One calculator jumped between all these structures, which is the likely cause of any warning on its trajectory's energy.", "known_errors": ["Against 15 barriers of small molecules on Ru, Rh, Ir and NiAl, derived from measurements (three are those of functionals that match molecular beams, one of them RPBE), the mean absolute error was 0.41 eV (46% of the mean size) in rev-vdW-DF2, 0.50 (55%) in r²SCAN+rVV10, 0.35 (39%) in optB88-vdW and 0.16 (18%) in RPBE. On average rev-vdW-DF2 put the 7 from the gas 0.56 eV (77%) too low, the 5 splittings on the surface 0.29 eV (31%) too low and the 3 recombinations 0.28 eV (22%) too high. In rev-vdW-DF2, 29 differences between them of over 0.2 eV (0.87 on average) were 58% off, and 86% had the right sign. So rev-vdW-DF2 missed our pass mark (0.2 eV and 25%, with differences under 50% off and 85% right in sign). RPBE met it. Trends between faces are barely tested. No measured case had a halogen, a precursor or a large ligand, or was on Mo or a silicide.", "A random 162 steps were searched again on PET-MAD alone, about three times as hard and from another seed. In rev-vdW-DF2 its top was over 0.1 eV lower (about 14% of a typical barrier) in 24, and that much higher in 11. Only 10 of the lower ones were converged saddles that lead to the products, and those were at most 0.5 eV lower.", "As a test of the program alone, VASP made r²SCAN+rVV10 single points on the same structures for 1099 steps of smaller fragments without spin. Its barriers differed from our DFT code's by a mean 0.004 eV (0.6% of their mean size), and by at most 0.03."], "outcome": "The top is a saddle that was converged on DFT's forces, with a negative curvature along its mode. DFT relaxations from its two sides gave the structures before and after it. Those could stop at 0.05 eV/Å, so either may be a shelf and no true minimum.", "top_above_the_reactants_eV": {"rev-vdW-DF2": 1.07, "r²SCAN+rVV10": 1.06, "optB88-vdW": 1.13, "RPBE": 1.06, "range": "0.07 eV, 6% of their mean size (0.07 eV without RPBE)"}, "reaction_energy_eV": {"rev-vdW-DF2": -0.24, "r²SCAN+rVV10": -0.19, "optB88-vdW": -0.29, "RPBE": -0.46, "range": "0.27 eV, 92% of their mean size (0.10 eV without RPBE)", "signs": "agree"}, "rates": {"about": "By transition-state theory, at kT/h over the highest in free energy of the top and the two sides, with no tunnelling, diffusion or count of equivalent paths. Where two fragments meet, a constant is per site, and is to be multiplied by both coverages. The adsorbate's atoms vibrate harmonically on a rigid slab, with imaginary modes and those under 50 cm⁻¹ raised to that, which understates the entropy of what is loosely bound.", "°C": [200, 300, 400], "forward": {"rev-vdW-DF2_zero_point_change_to_the_top_eV": -0.05, "rev-vdW-DF2_prefactor_over_the_top_at_300_°C_per_s": "6.3e+12", "log10_rate_constant_per_s": {"rev-vdW-DF2": [1.9, 3.9, 5.2], "r²SCAN+rVV10": [2.0, 4.0, 5.3], "optB88-vdW": [1.3, 3.3, 4.8], "RPBE": [2.0, 4.0, 5.3], "range": [0.7, 0.7, 0.5], "range_without_RPBE": [0.7, 0.7, 0.5]}}, "backward": {"rev-vdW-DF2_zero_point_change_to_the_top_eV": -0.03, "rev-vdW-DF2_prefactor_over_the_top_at_300_°C_per_s": "1.1e+13", "log10_rate_constant_per_s": {"rev-vdW-DF2": [-0.6, 1.8, 3.5], "r²SCAN+rVV10": [0.1, 2.4, 4.0], "optB88-vdW": [-1.8, 0.9, 2.7], "RPBE": [-2.8, 0.0, 2.0], "range": [2.9, 2.4, 2.0], "range_without_RPBE": [1.9, 1.5, 1.3]}}}, "in_rev-vdW-DF2": {"apart": {"cyclo[CCHCHCHCH]*": "C to 1 Ir (×5)", "CHCHCHCHC*": "C to 3 Ir; C to 1 Ir (×3); C to 2 Ir"}, "along_the_path": {"before": {"eV_against_the_top_on_the_structures_mesh": -1.06, "parting_C1–C2_Å": 1.46, "bonded": "C to 1 Ir (×5)"}, "top": {"eV_against_the_top_on_the_structures_mesh": 0.0, "parting_C1–C2_Å": 2.01, "bonded": "C to 3 Ir; C to 2 Ir; C to 1 Ir (×3)"}, "after": {"eV_against_the_top_on_the_structures_mesh": -0.67, "parting_C1–C2_Å": 2.71, "bonded": "C to 3 Ir; C to 2 Ir; C to 1 Ir (×3)"}}, "at_the_top": {"bonds_to_the_slab_Å": {"C1–Ir(s)": [1.95, 2.15, 2.21], "C2–Ir(s)": [2.14, 2.19], "C4–Ir(s)": [2.14], "C6–Ir(s)": [2.14], "C8–Ir(s)": [2.38]}, "own_bonds_Å": {"C2–H3": 1.09, "C2–C4": 1.45, "C4–H5": 1.09, "C4–C6": 1.47, "C6–H7": 1.09, "C1–C8": 1.44, "C6–C8": 1.45, "C8–H9": 1.09}, "bader_charge_e": -0.47, "bader_charges_e": {"C1": -0.34, "C2": -0.23, "H3": 0.09, "C4": -0.07, "H5": 0.07, "C6": -0.09, "H7": 0.06, "C8": -0.06, "H9": 0.09}, "work_function_eV": {"clean": 5.53, "with_it": 4.76}, "d_band_centre_of_the_bonded_atoms_when_clean_eV": -2.1, "largest_move_of_a_slab_atom_Å": 0.2, "wavenumbers_cm-1": "393i 151 238 254 312 403 428 512 558 660 749 783 789 847 899 927 1005 1065 1123 1131 1279 1304 1325 3032 3044 3048 3055", "structure_Å": "C1 0.00 0.00 0.32; C2 0.50 -1.83 0.97; H3 1.50 -2.06 1.37; C4 -0.66 -2.03 1.81; H5 -0.54 -2.62 2.73; C6 -1.72 -1.02 1.75; H7 -2.37 -0.88 2.62; C8 -1.24 0.14 1.04; H9 -1.56 1.14 1.34; Ir(s) -1.43 0.37 -1.32; Ir(s) 0.74 -1.38 -1.16; Ir(s) 1.14 1.27 -0.63; Ir(s) -0.79 -3.29 0.08; Ir(s) -2.92 -1.52 0.06"}}, "run_times": ["a search for a fragment's poses with the learned potential PET-MAD (81 atoms): 504 s on 16 vCPUs (Intel Xeon).", "a search for a step's saddles with the learned potential PET-MAD (81 atoms): 983 s on 16 vCPUs (AMD EPYC).", "rev-vdW-DF2 search for a saddle and its ends in our DFT code, with the learned potential PET-MAD choosing the steps (81 atoms): 734 s on 16 vCPUs (AMD EPYC).", "rev-vdW-DF2 relaxation of a slab in our DFT code (72 atoms): 37 s on 16 vCPUs (AMD EPYC).", "rev-vdW-DF2 single point on a slab in our DFT code, with a search for lower electronic states, 3 runs (72 to 81 atoms): 23 to 327 s each on 16 vCPUs (AMD EPYC).", "r²SCAN+rVV10 single point on a slab in our DFT code, with a search for lower electronic states, 2 runs (72 to 81 atoms): 120 to 299 s each on 16 vCPUs (AMD EPYC, Intel Xeon).", "optB88-vdW single point on a slab in our DFT code, with a search for lower electronic states, 2 runs (72 to 81 atoms): 48 to 161 s each on 16 vCPUs (AMD EPYC, Intel Xeon).", "RPBE single point on a slab in our DFT code, with a search for lower electronic states, 2 runs (72 to 81 atoms): 37 to 50 s each on 16 vCPUs (AMD EPYC).", "searches for saddles and their ends with a learned potential, and not DFT (81 atoms): 16 s on one shared H100.", "rev-vdW-DF2 force constants of an adsorbate by finite differences in our DFT code, 2 runs (81 atoms): 1,129 to 3,117 s each on 16 vCPUs (Intel Xeon)."]}